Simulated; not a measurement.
{"formula": "CuFe2S3", "space_group": "Pnma", "property": "relaxed structure and ground state", "method": {"name": "OFR2", "program": "VASP 6.6.1", "in_general": "The crystal is relaxed with density functional theory in VASP, a plane-wave PAW code, using OFR2, a meta-GGA functional that takes the density's Laplacian in place of the orbitals' kinetic energy, with spin. DFT starts from a learned potential's guess (PET-MAD or PET-OMat) where that lies near the starting structure, and from the starting structure too where the guess goes far. A few collinear magnetic orders are tried wherever a moment survives, and the relaxation keeps the starting symmetry unless such an order lowers it. All this is at 0 K, for perfectly ordered crystals, without zero-point energy, spin–orbit coupling, a Hubbard U or long-range dispersion forces. VASP gives the energies, forces and stresses, and our own optimiser moves the atoms and the cell, with the stress corrected for the finite cutoff. In our tests 14 of 17 magnets with up to four atoms gave a result, for 4 to 38 core-hours each, and most larger ones hadn't after three hours on 16 CPUs. Its stress missed its energy's slope by enough to move the volumes of elemental H, Mn and Fe by 4 to 5%, and its forces on Zr were noisy by up to 0.08 eV/Å. Two elements that it doesn't take here converged in it to energies that seem too low by over 0.1 eV per atom, and a compound could do the same.", "caveats": ["In our tests this functional took one or more elements, which it isn't run on, to energies that seem too low by over 0.1 eV per atom. A compound could do the same."]}, "values": {"volume_Å3_per_atom": 17.58, "density_g_per_cm3": 4.27, "formation_energy_eV_per_atom": -0.424, "band_gap_eV": 0.41, "least_direct_gap_eV": 0.48, "magnetic_order": "antiferromagnetic", "net_spin_moment_μB_per_formula_unit": 0.0, "largest_atomic_spin_moment_μB": 2.87}, "structure": {"cell": {"a": 6.182, "b": 10.845, "c": 6.294}, "sites": [["Cu", "4c", 0.1148, 0.25, 0.0768], ["Fe", "8d", 0.1274, 0.0856, 0.5812], ["S", "4c", 0.2506, 0.25, 0.4096], ["S", "8d", 0.2372, 0.5842, 0.4068]], "relaxed_in": "OFR2", "starting_structure": "a measured one from the Crystallography Open Database", "before_relaxation": {"space_group": "Pnma", "cell": {"a": 6.22, "b": 11.1, "c": 6.46}, "sites": [["Cu", "4c", 0.1227, 0.25, 0.0836], ["Fe", "8d", 0.1366, 0.0871, 0.5852], ["S", "4c", 0.2577, 0.25, 0.4143], ["S", "8d", 0.233, 0.5846, 0.4116]]}}, "measured": ["Measured at an unlisted temperature: a = 6.220 Å, b = 11.100 Å and c = 6.460 Å (McCammon et al., American Mineralogist 77, 937, 1992; COD 9001495). The relaxed volume is 5.4% smaller. In the measured cell, the relaxed fractional coordinates put every atom within 0.07 Å of its measured place. One Fe atom's nearest Fe in the measured crystal lies at 2.80 Å, and in the relaxed one those two lie 2.64 Å apart. Either the calculation or the measurement may be at fault, since published coordinates are often much less sure than the cell."], "notes_on_the_results": {"notes": ["Relaxed CuFe₂S₃: space group Pnma, 24 atoms in the primitive cell, 17.58 Å³ per atom, 4.27 g/cm³", "Neighbours: Cu has 4 S (1 at 2.25, 1 at 2.26 and 2 at 2.28 Å) [CuS₄ tetrahedron, angles 104 to 115°]. Fe has 4 S at 2.21 to 2.26 Å and 1 Fe at 2.64 Å [FeS₄ tetrahedron]. S1 has 2 Fe at 2.22 Å and 2 Cu at 2.25 and 2.26 Å. S2 has 3 Fe (1 at 2.21, 1 at 2.25 and 1 at 2.26 Å) and 1 Cu at 2.28 Å. The shortest Cu–Fe distance is 3.59 Å and Cu–Cu 3.78 Å.", "Formation energy: −0.424 eV per atom, from fcc Cu (space group Fm-3m), ferromagnetic bcc Fe (space group Im-3m) and orthorhombic S₈ (space group Fddd).", "Magnetism: antiferromagnetic, with no net moment. Spins are parallel out to 2.64 Å, and opposed in all of the Fe–Fe pairs at 3.57 Å and in all at 3.75 Å. The moments within atomic spheres, whose radii are about 0.4 of each atom's shortest bond and so grow with it, are Fe ±2.87 μB.", "This is the lowest state found from 42 collinear starts. On one structure close to the final one, rougher runs with fewer k-points give the states these energies in meV per Fe, by the share of Fe–Fe pairs that are opposed: this order (none at 2.64 Å, all at 3.57 Å and all at 3.75 Å), −438; none at 2.64 Å, none at 3.57 Å and all at 3.75 Å, −329; all at 2.64 Å, all at 3.57 Å and none at 3.75 Å, −278; all at 2.64 Å, all at 3.57 Å and half at 3.75 Å, −269; parallel (2.2 μB on Fe), 0. With each relaxed and with the full k-points, this state lies 363 meV per Fe below parallel spins. The list leaves out further states, from −242 up. In the list, the states at −278, −269 and 0 are metals.", "Band gap (OFR2): 0.41 eV, indirect, from a point near k = (0.01, 0.11, 0.31) to a point near k = (0.31, 0.04, 0.17). The least direct gap is 0.48 eV, at a point near k = (0.03, 0.07, 0.28). Here k is in the reciprocal axes of the conventional cell."]}, "run_times": {"this_calculation": ["VASP, OFR2 single point, 48 runs: from 6.2 min (24 atoms, 18 k-points, spin-polarised, light settings) to 74 min (48 atoms, 32 k-points, spin-polarised, light settings) on 16 vCPUs, summing to 19 h.", "The learned potential PET-OMat, finite-difference Hessian to precondition DFT's relaxation, 4 runs (24 atoms): 11 to 12 s each on 4 vCPUs, summing to 45 s.", "VASP, OFR2 relaxation, 4 runs (24 atoms, spin-polarised): from 60 min (36 k-points, 6 steps) to 98 min (75 k-points, 6 steps) on 32 vCPUs, summing to 5.6 h.", "VASP, OFR2 single point with band energies (24 atoms, 75 k-points, bands at 231 k-points, spin-polarised): 94 min on 32 vCPUs (AMD EPYC).", "Together these used 529 vCPU-hours."]}}